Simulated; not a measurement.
{"formula": "Y4Bi2PTe", "space_group": "P2/m", "property": "optical response and colour of a metal", "method": {"name": "r²SCAN+rVV10", "program": "dft", "known_error": "In our tests on 21 metals, its reflectance near 633 nm missed the measured one by 4 percentage points in the median, but by 19 to 28 in copper, TiN and AuAl₂, and in an earlier test by 38 in VN."}, "notes": ["The spectrum is that of independent particles, without local fields or spin–orbit coupling. The free electrons' damping isn't calculated, but taken as 0.1 eV. The transitions between bands are smeared by 0.1 eV, and their lifetimes, which would smooth peaks and dips, are left out.", "A reflectance is a flat surface's at normal incidence, and the colour is that of its mirror reflection in daylight. They and ε are means over polarisations. The film is free-standing and has that mean ε, and the sunlight is AM1.5G. The sphere is far smaller than the wavelength, and a value for a range is a mean over photon energy.", "The lowest plasmon is taken as the first energy at which ε₁ rises through zero with an ε₂ under 2, or under 5 if that zero is sharp. The strongest peak of energy loss can lie far higher. Over 8 eV ε₁ often grazes zero, so the plasmon can be many eV wide, and another zero could have counted. Its energy hasn't been tested against measurement."], "structure": {"cell": {"a": 7.489, "b": 4.291, "c": 7.47, "beta": 109.29}, "sites": [["Y", "2m", 0.2284, 0, 0.7301], ["Y", "2n", 0.2347, 0.5, 0.2608], ["Bi", "1a", 0, 0, 0], ["Bi", "1e", 0.5, 0.5, 0], ["P", "1f", 0, 0.5, 0.5], ["Te", "1g", 0.5, 0, 0.5]], "relaxed_in": "r²SCAN+rVV10", "starting_structure": "a calculated one from the Alexandria database"}, "values": {"unscreened_plasma_energy_of_free_electrons_eV": 3.38, "least_unscreened_plasma_energy_over_polarisations_eV": 3.27, "polarisation_of_plasmon_and_onset": "none, as they are those of the mean ε", "lowest_plasmon_eV": 15.43, "interband_onset_eV": null, "reflectance_percent": {"450 nm": 38, "550 nm": 33, "633 nm": 34, "650 nm": 35}, "permittivity_at_633_nm": {"ε1": 8.1, "ε2": 9.0}, "interband_ε2": {"0.5 eV": 3.0, "0.75 eV": 1.8, "1 eV": 5.0, "1.25 eV": 6.7, "1.5 eV": 7.8, "2 eV": 8.8, "3 eV": 13, "5 eV": 9.1}, "colour_CIELAB": {"L*": 65, "a*": 3, "b*": -5, "C*": 6}, "sunlight_absorbed_by_an_opaque_piece_percent": 63, "daylight_through_a_10_nm_film_percent": 43, "width_of_hyperbolic_range_eV": 0.0, "absorption_of_a_small_sphere_in_water_um2_per_um3": {"400 to 700 nm": 10, "700 to 1350 nm": 6.0}, "mean_interband_ε2_from_800_to_2500_nm": 4.8}, "ground_state": {"method": "r²SCAN+rVV10", "program": "dft", "energy_above_hull_meV_per_atom": 74, "magnetic_order": "none"}, "notes_on_the_results": {"notes": ["The free electrons' plasma energy is 3.38 eV (3.4 along b, 3.4 at 55° from c and 3.3 at 35° from a). The mean ε₁ first rises through zero at 0.83 eV, but with an ε₂ of 4.7 that is too damped to count as a plasmon. With such a loss a zero counts only if its width is under a fifth of its energy, and this one's width is 0.21 eV, which depends on the assumed damping. The lowest zero that is sharp, or has little loss, is the plasmon at 15.43 eV.", "Up to 8 eV, the mean ε₂ of the transitions between bands has a local peak of 13 at 3.2 eV. It is already over 1 at 0.3 eV, the lowest energy that is looked at, so no onset is given. A clear window, in which it stays under 1 just above the plasmon, is looked for only where the plasmon lies under 5 eV.", "At 633 nm, depending on the polarisation, the reflectance runs from 32 to 38%, a contrast of 6 points.", "Between 0.5 and 5 eV, a small sphere of it in water absorbs with its most prominent peak at 0.78 eV, where its cross-section for each volume is 19 μm² per μm³ and ε is −3.4 + 3.2i for the polarisation that absorbs most. By 5 eV that cross-section has risen further, to 50. The sphere's plasmon needs ε₁ near −3.5 and a small ε₂.", "From 4.99 eV to 5.36 eV, ε₁ is negative for one polarisation and positive for another, and that is the widest of several such stretches. But to count as hyperbolic it has to be larger in size than ε₂ in both, and no such range is 0.05 eV wide. Within that stretch it comes nearest at 5.13 eV, where ε is −0.39 + 8.7i at 17° from a and 0.41 + 9.3i along b."]}, "run_times": {"this_property": ["r²SCAN+rVV10 single point with independent-particle optics (8 atoms, 250 k-points, 131 bands, k·p interpolation between the k-points): 50 s on 16 vCPUs (Intel Xeon)."]}}